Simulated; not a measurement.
{"formula": "Mg2Mn3CrS8", "space_group": "C2/m", "property": "relaxed structure and formation energy", "method": {"name": "r²SCAN", "program": "dft", "known_error": "On magnetic metals in our tests, it missed measured formation enthalpies by 0.08 eV per atom and volumes by 2% on average. Its competing phases and elements may have used one too. Put on one zero, their energies agreed within 0.13 meV per atom in nine of ten, but about one magnetic run in fifty ended in another state."}, "notes": ["A learned potential took the relaxation's first steps, and DFT finished it. No distortion of lower symmetry was looked for, except any that an order of spins or orbitals brings, so the crystal may be unstable against one.", "The hull is built from a list of measured and predicted phases of these elements, in the same method. Most of those were relaxed by a learned potential and then loosely by DFT, which in a few left the potential's cell as it was.", "In our tests the cohesive energies of 22 transition metals missed by 0.4 eV per atom on average, and a compound carries its elements' errors in proportion.", "The states at the Fermi level are averaged over about 0.1 eV.", "A label such as Mn1 counts that element's sites, in the structure's order.", "Without a U, r²SCAN can turn an insulating sulfide or selenide with moments into a metal, as r²SCAN did GaV₄S₈ in our tests, though most such metals had no gap in HSE06 either.", "r²SCAN can give a metal moments that are too large, or that the real one lacks, and can choose the wrong order."], "caution": "Some of these results are doubtful; see the notes after them.", "values": {"formation_energy_eV_per_atom": -1.111, "energy_above_hull_meV_per_atom": 56, "cohesive_energy_eV_per_atom": 3.99, "band_gap_eV": 0.0, "states_at_fermi_level_per_eV_per_atom": 0.19, "unenhanced_sommerfeld_coefficient_mJ_per_K2_per_mol_of_atoms": 0.46, "density_g_per_cm3": 3.23, "volume_Å3_per_atom": 19.16, "magnetic_order": "ferrimagnetic", "kind_of_order_is_decided_in_this_method": false, "net_moment_μB_per_formula_unit": 0.9, "dimensions_of_bonding": 3, "is_polar": false, "nearest_neighbours_Å": {"Mn–S": 2.34, "Cr–S": 2.41, "Mg–S": 2.41}, "neighbours": {"Mg": "4 S (1 at 2.41 and 3 at 2.43 Å) [MgS₄ tetrahedron, angles 106 to 116°]", "Mn1 and Mn2": "6 S at 2.34 to 2.53 Å [MnS₆ octahedron, angles 81 to 99°]", "Cr": "6 S (2 at 2.41 and 4 at 2.43 Å) [CrS₆ octahedron, angles 85 to 95°]", "S1": "3 Mn (1 at 2.34 and 2 at 2.51 Å) and 1 Mg at 2.41 Å", "S2 and S3": "1 Cr at 2.41 to 2.43 Å, 1 Mg at 2.43 Å and 2 Mn at 2.37 to 2.53 Å"}, "shortest_distances_of_other_pairs_Å": {"Mn–Cr": 3.57, "Mn–Mn": 3.59}, "lowest_mixture_of_other_formulas": [{"formula": "MnS2", "space_group": "P-3m1", "share_of_atoms": 0.321, "formation_energy_eV_per_atom": -0.782, "structure_is_by_analogy": true}, {"formula": "MgS", "space_group": "Fm-3m", "share_of_atoms": 0.286, "formation_energy_eV_per_atom": -1.677, "structure_is_from": "the Materials Project"}, {"formula": "MnCr2S4", "space_group": "Fd-3m", "share_of_atoms": 0.25, "formation_energy_eV_per_atom": -1.108, "structure_is_from": "the Materials Project"}, {"formula": "MnS", "space_group": "F-43m", "share_of_atoms": 0.143, "formation_energy_eV_per_atom": -1.12, "structure_is_from": "the Materials Project"}], "energy_above_that_mixture_meV_per_atom": 56}, "structure": {"cell": {"a": 12.225, "b": 7.404, "c": 7.426, "beta": 127.06}, "sites": [["Mg", "4i", 0.3752, 0, 0.1251], ["Mn", "2a", 0, 0, 0], ["Mn", "4f", 0.25, 0.25, 0.5], ["Cr", "2c", 0, 0, 0.5], ["S", "4i", 0.2388, 0, 0.2609], ["S", "4i", 0.2463, 0, 0.7179], ["S", "8j", 0.0078, 0.2217, 0.2663]], "relaxed_in": "r²SCAN", "before_relaxation": {"source": "a calculated one from the Materials Project", "space_group": "R-3m", "cell": {"a": 7.28, "c": 17.825}, "sites": [["Mg", "6c", 0, 0, 0.3742], ["Mn", "9d", 0.5, 0, 0.5], ["Cr", "3a", 0, 0, 0], ["S", "6c", 0, 0, 0.2376], ["S", "18h", 0.1495, 0.8505, 0.0854]]}}, "notes_on_the_results": {"notes": ["The crystal's relaxation began in space group R-3m with 14 atoms in the primitive cell, and didn't keep that symmetry.", "Through its 4 S, Mg shares corners with 9 Mn and 3 Cr. Through its 6 S, each Mn shares edges with 4 Mn and 2 Cr, and corners with 6 Mg. Through its 6 S, Cr shares edges with 6 Mn, and corners with 6 Mg.", "The formation energy is relative to hcp Mg, antiferromagnetic δ-Mn (lower in r²SCAN than its usual form), antiferromagnetic bcc Cr and orthorhombic S₈.", "The MnS in the mixture lies 45 meV per atom below its usual form, which is in space group Fm-3m (COD 9008675).", "Another structure of this formula, one from the Materials Project in space group R-3m, lies 2 meV per atom above the crystal, which counts as a tie, and has nearly the same volume.", "The magnetic order is undecided, since the runs disagree on how the lowest states rank.", "Against the structure on which the magnetic orders were first compared, the lowest one's relaxation strains the crystal by up to 5.1% and shifts atoms by up to 0.13 Å."]}, "run_times": {"relaxation_and_ground_state": ["The learned potential PET-OMat, first guess at the structure, which DFT may not use (14 atoms): 8 s on 4 vCPUs (Intel Xeon).", "r²SCAN single point (14 atoms, 50 k-points, spin-polarised): 16 s on 4 vCPUs (AMD EPYC).", "r²SCAN single point, 14 runs (spin-polarised): from 8 s (14 atoms, 6×6×6 k-mesh, light settings) to 35 s (28 atoms, 108 k-points, light settings) on 16 vCPUs (AMD EPYC), summing to 4.0 min.", "r²SCAN relaxation, 3 runs (14 atoms, spin-polarised): from 11 s (5×5×5 k-mesh, 5 steps) to 23 s (5×5×5 k-mesh, 9 steps) on 16 vCPUs (AMD EPYC), summing to 56 s.", "r²SCAN single point with band energies (14 atoms, 7×7×7 k-mesh, bands at 239 k-points, spin-polarised): 41 s on 16 vCPUs (AMD EPYC).", "Together these used 92 vCPU-minutes."]}}